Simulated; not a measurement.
{"material": "RuAl(110) on Ti₂N(111) (anti-rutile structure)", "family": "metal films on ceramics with which they would react", "design": {"metal": "RuAl(110)", "substrate": "Ti2N(111)"}, "interface": "RuAl(110) on Ti₂N(111) (anti-rutile structure)", "metal_structure": "caesium chloride", "model": "A clean film on a clean face, at 0 K. It is strained to a common cell with at least six of its atoms to a layer, and never to a smaller one or a multiple of that, even where the two lattices match, so it usually meets the face at many different sites. The work of adhesion is the work to part them, or twice the metal's surface energy if that is less. The contact angle follows from it by the Young–Dupré equation.", "method": "r²SCAN+rVV10 with PAW at 450 eV, in the DFT code. The learned potential PET-MAD searched for the face's reconstruction and the film's placing, and DFT relaxed the lowest that it found, with the ceramic's lower half held and the film's outer layers rigid. There is no dipole correction. Each material's crystal and surface energy, and an insulator's band edges, were calculated once beforehand, and aren't among this design's timed runs.", "check_against_measurements": {"summary": "This method failed its check. On 45 pairs that would react, changes in the work of adhesion were 1.3 J/m² from those of liquid drops, mostly read at second hand, where 0.45 was allowed and predicting none gives 0.94. Under half of the large changes had the right sign. The drops' works were divided by 0.78, for temperature. A real drop lies on the products of its reaction, while this film lies on the unreacted crystal. The angle was not scored, and the height and any barrier are unchecked.", "properties": {}}, "warnings": ["The film is perfectly ordered, and none of its elements is let gather at a face. Its contact angle is only formal."], "work_of_adhesion_J_per_m2": 3.62, "work_to_part_J_per_m2": 3.62, "work_to_part_before_sides_relax_J_per_m2": 4.39, "work_to_part_by_PET_MAD_J_per_m2": 3.26, "given_back_as_sides_relax_J_per_m2": {"film": 0.53, "ceramic": 0.24}, "contact_angle_degrees": 70, "metal_surface_energy_J_per_m2": 2.7, "ceramic_surface_energy_mean_of_both_faces_J_per_m2": 2.54, "first_layer_above_highest_ceramic_atom_angstrom": 2.17, "first_layer_to_nearest_ceramic_atom": {"Al–Ti": {"least_angstrom": 2.56, "mean_angstrom": 2.76, "film_atoms": 8, "film_atoms_near_the_least": 7, "near_means_within_angstrom": 0.35}, "Al–N": {"least_angstrom": 2.31, "mean_angstrom": 3.13, "film_atoms": 8, "film_atoms_near_the_least": 2, "near_means_within_angstrom": 0.35}, "Ru–Ti": {"least_angstrom": 2.35, "mean_angstrom": 2.5, "film_atoms": 8, "film_atoms_near_the_least": 7, "near_means_within_angstrom": 0.35}, "Ru–N": {"least_angstrom": 2.14, "mean_angstrom": 2.82, "film_atoms": 8, "film_atoms_near_the_least": 4, "near_means_within_angstrom": 0.35}}, "in_the_top_angstrom_of_a_cell_of_the_bare_face": "2 N and 4 Ti", "area_angstrom2": 96.3, "film_principal_strains": [0.013, -0.052], "angle_as_laid_between_film_shortest_in_plane_bond_and_face_shortest_repeat_degrees": 16.4, "k_mesh": [5, 2, 1], "crystals": ["Ti₂N is indexed in P42/mnm, with a = 4.925 Å, c = 3.019 Å, as DFT relaxed it. It started from the Crystallography Open Database's entry 1100031, which PET-MAD relaxed first.", "RuAl is indexed in Pm-3m, with a = 2.977 Å, as DFT relaxed it. It started from the Crystallography Open Database's entry 1527371, which PET-MAD relaxed first."], "structure_relaxed_by_PET_MAD": {"cell_angstrom": [[5.776, 0.0, 0.0], [-1.044, 16.671, 0.0], [0.0, 0.0, 26.798]], "elements": ["Ti", "Ti", "Ti", "Ti", "Ti", "Ti", "Ti", "Ti", "Ti", "N", "N", "N", "Ti", "Ti", "Ti", "N", "N", "N", "Ti", "Ti", "Ti", "N", "N", "N", "Ti", "Ti", "Ti", "Ti", "Ti", "Ti", "Ti", "Ti", "Ti", "N", "N", "N", "Ti", "Ti", "Ti", "Ti", "Ti", "Ti", "Ti", "Ti", "Ti", "N", "N", "N", "Ti", "Ti", "Ti", "N", "N", "N", "Ti", "Ti", "Ti", "Ti", "Ti", "Ti", "Ti", "Ti", "Ti", "N", "N", "N", "Ti", "Ti", "Ti", "N", "N", "N", "Al", "Al", "Al", "Al", "Al", "Al", "Al", "Al", "Ru", "Ru", "Ru", "Ru", "Ru", "Ru", "Ru", "Ru", "Al", "Al", "Al", "Al", "Al", "Al", "Al", "Al", "Ru", "Ru", "Ru", "Ru", "Ru", "Ru", "Ru", "Ru", "Al", "Al", "Al", "Al", "Al", "Al", "Al", "Al", "Ru", "Ru", "Ru", "Ru", "Ru", "Ru", "Ru", "Ru", "Al", "Al", "Al", "Al", "Al", "Al", "Al", "Al", "Ru", "Ru", "Ru", "Ru", "Ru", "Ru", "Ru", "Ru"], "positions_angstrom": [[2.951, 2.21, 5.558], [4.528, 7.767, 5.558], [0.329, 13.324, 5.558], [0.097, 2.614, 5.78], [1.674, 8.171, 5.78], [3.251, 13.728, 5.78], [4.093, 4.924, 5.756], [-0.106, 10.481, 5.756], [1.471, 16.038, 5.756], [1.325, 1.003, 5.5], [2.902, 6.56, 5.5], [4.48, 12.117, 5.5], [1.266, 5.348, 5.914], [2.843, 10.905, 5.914], [4.42, 16.462, 5.914], [4.2, 3.179, 6.795], [0.001, 8.736, 6.795], [1.578, 14.293, 6.795], [1.386, 1.049, 7.736], [2.963, 6.606, 7.736], [4.54, 12.163, 7.736], [1.295, 5.35, 7.95], [2.872, 10.907, 7.95], [4.45, 16.464, 7.95], [4.272, 1.461, 7.94], [0.072, 7.018, 7.94], [1.65, 12.575, 7.94], [2.548, 3.717, 7.915], [4.126, 9.274, 7.915], [-0.073, 14.831, 7.915], [5.421, 4.132, 8.15], [1.222, 9.689, 8.15], [2.799, 15.246, 8.15], [2.622, 1.981, 9.091], [4.199, 7.538, 9.091], [0.0, 13.095, 9.091], [1.417, 5.352, 10.012], [3.012, 10.897, 10.025], [4.606, 16.466, 10.02], [2.797, 0.372, 10.389], [4.323, 5.892, 10.348], [0.121, 11.458, 10.381], [0.909, 2.508, 10.177], [2.472, 8.062, 10.127], [4.052, 13.604, 10.128], [5.505, 4.18, 10.252], [1.314, 9.753, 10.283], [2.914, 15.312, 10.261], [3.772, 3.064, 10.415], [-0.414, 8.631, 10.402], [1.171, 14.204, 10.359], [0.92, 0.89, 11.385], [2.468, 6.476, 11.342], [4.027, 12.004, 11.369], [-0.21, 4.115, 12.417], [1.446, 9.672, 12.384], [3.072, 15.181, 12.363], [2.828, 4.848, 12.557], [4.476, 10.414, 12.652], [0.366, 15.964, 12.588], [4.939, 1.317, 12.482], [0.728, 6.826, 12.433], [2.236, 12.431, 12.474], [3.836, 3.069, 12.533], [-0.263, 8.627, 12.517], [1.261, 14.189, 12.394], [2.157, 1.996, 12.694], [3.783, 7.586, 12.61], [-0.535, 13.182, 12.612], [4.712, 5.854, 12.441], [0.49, 11.407, 12.578], [3.231, 0.271, 12.576], [3.726, 22.587, 14.818], [4.062, 18.453, 15.144], [4.201, 14.322, 14.949], [3.398, 26.791, 15.223], [6.592, 22.639, 14.952], [6.821, 18.445, 15.242], [7.132, 14.27, 14.835], [6.406, 26.803, 15.123], [4.88, 24.873, 14.614], [5.463, 20.5, 14.688], [5.42, 16.412, 14.788], [5.923, 12.053, 14.731], [1.994, 24.764, 14.781], [2.558, 20.35, 14.685], [2.523, 16.521, 14.673], [3.053, 12.188, 14.764], [3.58, 24.686, 16.997], [3.869, 20.55, 16.99], [4.082, 16.354, 17.036], [4.392, 12.216, 17.035], [6.448, 24.688, 17.03], [6.76, 20.552, 17.013], [6.992, 16.351, 17.012], [7.267, 12.217, 17.009], [5.148, 22.629, 16.991], [5.418, 18.458, 17.16], [5.688, 14.277, 16.998], [4.911, 26.779, 17.125], [2.289, 22.608, 16.988], [2.551, 18.451, 17.131], [2.777, 14.297, 17.011], [2.0, 26.789, 17.154], [3.717, 22.619, 19.193], [3.978, 18.451, 19.193], [4.239, 14.284, 19.193], [3.456, 26.786, 19.193], [6.605, 22.619, 19.193], [6.866, 18.451, 19.193], [7.127, 14.284, 19.193], [6.344, 26.786, 19.193], [5.03, 24.703, 19.193], [5.292, 20.535, 19.193], [5.552, 16.367, 19.193], [5.814, 12.2, 19.193], [2.142, 24.703, 19.193], [2.403, 20.535, 19.193], [2.664, 16.367, 19.193], [2.925, 12.2, 19.193], [3.586, 24.703, 21.298], [3.847, 20.535, 21.298], [4.108, 16.367, 21.298], [4.369, 12.2, 21.298], [6.474, 24.703, 21.298], [6.736, 20.535, 21.298], [6.996, 16.367, 21.298], [7.258, 12.2, 21.298], [5.161, 22.619, 21.298], [5.422, 18.451, 21.298], [5.683, 14.284, 21.298], [4.9, 26.786, 21.298], [2.273, 22.619, 21.298], [2.534, 18.451, 21.298], [2.795, 14.284, 21.298], [2.012, 26.786, 21.298]]}, "structure_relaxed_by_DFT": {"cell_angstrom": [[5.776, 0.0, 0.0], [-1.044, 16.671, 0.0], [0.0, 0.0, 26.798]], "elements": ["Ti", "Ti", "Ti", "Ti", "Ti", "Ti", "Ti", "Ti", "Ti", "N", "N", "N", "Ti", "Ti", "Ti", "N", "N", "N", "Ti", "Ti", "Ti", "N", "N", "N", "Ti", "Ti", "Ti", "Ti", "Ti", "Ti", "Ti", "Ti", "Ti", "N", "N", "N", "Ti", "Ti", "Ti", "Ti", "Ti", "Ti", "Ti", "Ti", "Ti", "N", "N", "N", "Ti", "Ti", "Ti", "N", "N", "N", "Ti", "Ti", "Ti", "Ti", "Ti", "Ti", "Ti", "Ti", "Ti", "N", "N", "N", "Ti", "Ti", "Ti", "N", "N", "N", "Al", "Al", "Al", "Al", "Al", "Al", "Al", "Al", "Ru", "Ru", "Ru", "Ru", "Ru", "Ru", "Ru", "Ru", "Al", "Al", "Al", "Al", "Al", "Al", "Al", "Al", "Ru", "Ru", "Ru", "Ru", "Ru", "Ru", "Ru", "Ru", "Al", "Al", "Al", "Al", "Al", "Al", "Al", "Al", "Ru", "Ru", "Ru", "Ru", "Ru", "Ru", "Ru", "Ru", "Al", "Al", "Al", "Al", "Al", "Al", "Al", "Al", "Ru", "Ru", "Ru", "Ru", "Ru", "Ru", "Ru", "Ru"], "positions_angstrom": [[2.951, 2.21, 5.558], [4.528, 7.767, 5.558], [0.329, 13.324, 5.558], [0.097, 2.614, 5.78], [1.674, 8.171, 5.78], [3.251, 13.728, 5.78], [4.093, 4.924, 5.756], [-0.106, 10.481, 5.756], [1.471, 16.038, 5.756], [1.325, 1.003, 5.5], [2.902, 6.56, 5.5], [4.48, 12.117, 5.5], [1.266, 5.348, 5.914], [2.843, 10.905, 5.914], [4.42, 16.462, 5.914], [4.2, 3.179, 6.795], [0.001, 8.736, 6.795], [1.578, 14.293, 6.795], [1.386, 1.049, 7.736], [2.963, 6.606, 7.736], [4.54, 12.163, 7.736], [1.295, 5.35, 7.95], [2.872, 10.907, 7.95], [4.45, 16.464, 7.95], [4.272, 1.461, 7.94], [0.072, 7.018, 7.94], [1.65, 12.575, 7.94], [2.548, 3.717, 7.915], [4.126, 9.274, 7.915], [-0.073, 14.831, 7.915], [5.421, 4.132, 8.15], [1.222, 9.689, 8.15], [2.799, 15.246, 8.15], [2.622, 1.981, 9.091], [4.199, 7.538, 9.091], [0.0, 13.095, 9.091], [1.408, 5.362, 10.01], [2.993, 10.909, 10.018], [4.581, 16.477, 10.022], [2.757, 0.333, 10.331], [4.304, 5.872, 10.325], [0.1, 11.44, 10.335], [0.927, 2.506, 10.176], [2.487, 8.06, 10.138], [4.062, 13.596, 10.139], [5.503, 4.175, 10.228], [1.311, 9.753, 10.266], [2.906, 15.306, 10.252], [3.798, 3.038, 10.386], [-0.377, 8.582, 10.387], [1.187, 14.165, 10.352], [0.928, 0.879, 11.376], [2.487, 6.462, 11.342], [4.053, 11.993, 11.364], [-0.201, 4.099, 12.374], [1.442, 9.667, 12.365], [3.075, 15.17, 12.344], [2.823, 4.814, 12.536], [4.48, 10.379, 12.622], [0.378, 15.95, 12.565], [4.957, 1.304, 12.496], [0.746, 6.797, 12.42], [2.274, 12.402, 12.434], [3.85, 3.044, 12.502], [-0.271, 8.606, 12.493], [1.28, 14.167, 12.402], [2.176, 1.957, 12.675], [3.773, 7.558, 12.608], [-0.509, 13.155, 12.626], [4.702, 5.835, 12.458], [0.492, 11.395, 12.566], [3.231, 0.259, 12.562], [3.728, 22.558, 14.765], [4.076, 18.419, 15.142], [4.184, 14.301, 14.926], [3.392, 26.77, 15.21], [6.598, 22.614, 14.932], [6.808, 18.425, 15.224], [7.129, 14.245, 14.786], [6.424, 26.771, 15.108], [4.879, 24.88, 14.564], [5.469, 20.488, 14.654], [5.402, 16.366, 14.773], [5.945, 12.002, 14.705], [1.993, 24.721, 14.782], [2.575, 20.287, 14.638], [2.517, 16.525, 14.638], [3.063, 12.169, 14.745], [3.583, 24.675, 16.981], [3.871, 20.529, 16.97], [4.083, 16.337, 17.024], [4.391, 12.2, 17.01], [6.454, 24.668, 17.02], [6.759, 20.539, 16.991], [6.99, 16.341, 16.99], [7.273, 12.195, 16.993], [5.148, 22.611, 16.953], [5.419, 18.442, 17.135], [5.698, 14.257, 16.956], [4.915, 26.761, 17.099], [2.305, 22.588, 16.948], [2.55, 18.437, 17.104], [2.771, 14.281, 16.975], [2.001, 26.774, 17.128], [3.719, 22.608, 19.151], [3.98, 18.44, 19.151], [4.241, 14.272, 19.151], [3.458, 26.775, 19.151], [6.607, 22.608, 19.151], [6.868, 18.44, 19.151], [7.129, 14.272, 19.151], [6.346, 26.775, 19.151], [5.033, 24.692, 19.152], [5.294, 20.524, 19.152], [5.555, 16.356, 19.152], [5.816, 12.189, 19.152], [2.144, 24.692, 19.152], [2.406, 20.524, 19.152], [2.667, 16.356, 19.152], [2.928, 12.189, 19.152], [3.589, 24.692, 21.256], [3.85, 20.524, 21.256], [4.111, 16.356, 21.256], [4.372, 12.189, 21.256], [6.477, 24.692, 21.256], [6.738, 20.524, 21.256], [6.999, 16.356, 21.256], [7.26, 12.189, 21.256], [5.163, 22.608, 21.257], [5.424, 18.44, 21.257], [5.685, 14.272, 21.257], [4.902, 26.775, 21.257], [2.275, 22.608, 21.257], [2.536, 18.44, 21.257], [2.797, 14.272, 21.257], [2.014, 26.775, 21.257]]}, "notes_on_the_results": {"warnings": ["By PET-MAD's energies of known phases, these two would react, by 0.11 eV an atom. This is their contact before any new phase has grown."]}, "run_times": ["search of a film's placings with PET-MAD (136 atoms): 98 s on 16 vCPUs (AMD EPYC).", "r²SCAN+rVV10 relaxation of a slab, 5 runs (64 to 136 atoms): 78 to 419 s each on 16 vCPUs (AMD EPYC, Intel Xeon)."]}